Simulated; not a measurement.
{"series": "A molecule breaks one of a surface atom's bonds (the proton's relay: H₂O; the surface: α-cristobalite SiO₂(101) with 4.9 single silanols per nm²; the site: 1; the bond: to OH; the atom's end groups: (OH); the atom's bonds to the solid: 3)", "what_changes": "the etchant", "about": "These values are gathered from the members' own records, and the series may have further members that aren't given here. A pair of members is compared in the methods that have both. The methods disagree on it if two put it in opposite orders, each by more than any stated margin, and it's otherwise too close to tell if one is within that margin. Signs are counted likewise. A percentage is null where the mean size is within the margin. Agreement between methods doesn't show that they're right.", "quantities": [{"quantity": "the adsorption energy, in eV", "methods_and_checks": ["Plane-wave PAW DFT on slabs in the DFT code, with no zero-point terms. A learned potential proposed the structures, r²SCAN+rVV10 converged them, and any other method is a single point on those. Where 17 saddles from the same search were set against experiments, mostly for small molecules on silicon and metals, r²SCAN+rVV10's energy from the gas was off by 0.38 eV on average (70% of their mean size), and too low in 16. Against seven measured activation energies of eliminations from silanes, halodisilanes and germanes in the gas, r²SCAN+rVV10 with zero-point terms was off by 0.18 eV on average (8%), and missed our mark on the changes between like reactions (0.28 eV off, or about 100% of their mean size). On those molecules ωB97M-V (7%) and CCSD(T) (5%) met our marks. The highest step of one atom's removal didn't predict the measured activation energies of eight whole etches of Si and SiO₂, and missed our mark. Three of those, all by halogens or their atoms, had a stage for which no path to a stable product was found, and the other five were off by 0.8 eV on average (about 80%). RPBE has no dispersion term, so can put a state that dispersion binds, as it does a large adsorbed molecule, far too high. The methods' agreement is therefore also counted without it. A value “on a cluster” is a hybrid's on the slab, corrected to the named method on a cluster that is cut from it, and so isn't independent of that hybrid's."], "members": [{"member": "HCl", "note": "Its own record lists a doubt. Its path starts with one bond already parted, for which no saddle was located. In its adsorbed complex a proton is shared or has passed to a base.", "r²SCAN+rVV10": -1.4, "CCSD(T) on a cluster": -0.95, "HSE06-D3(BJ)": -1.35, "rev-vdW-DF2": -1.28, "RPBE": -0.45, "ωB97M-V": -1.08}, {"member": "HF", "note": "Its own record lists a doubt.", "r²SCAN+rVV10": -1.48, "CCSD(T) on a cluster": -1.2, "HSE06-D3(BJ)": -1.37, "rev-vdW-DF2": -1.37, "RPBE": -0.7, "ωB97M-V": -1.25}], "agreement": {"margin": 0.03, "all methods but CCSD(T) on a cluster and RPBE": {"on_each_member's_sign": {"agree": 2, "disagree": 0}, "on_each_pair's_order": {"agree": 0, "disagree": 0, "too_close_to_tell": 1}}, "all methods": {"on_each_member's_sign": {"agree": 2, "disagree": 0}, "on_each_pair's_order": {"agree": 0, "disagree": 0, "too_close_to_tell": 1}}, "HSE06-D3(BJ) against r²SCAN+rVV10": {"on_each_member's_sign": {"agree": 2, "disagree": 0}, "on_each_pair's_order": {"agree": 0, "disagree": 0, "too_close_to_tell": 1}, "mean_difference": 0.08, "mean_absolute_difference_as_percent_of_the_mean_size": 5.6, "mean_absolute_difference_in_changes_between_members_as_percent_of_their_mean_size": 75.0}, "rev-vdW-DF2 against r²SCAN+rVV10": {"on_each_member's_sign": {"agree": 2, "disagree": 0}, "on_each_pair's_order": {"agree": 1, "disagree": 0}, "mean_difference": 0.115, "mean_absolute_difference_as_percent_of_the_mean_size": 8.0, "mean_absolute_difference_in_changes_between_members_as_percent_of_their_mean_size": 12.5}, "ωB97M-V against r²SCAN+rVV10": {"on_each_member's_sign": {"agree": 2, "disagree": 0}, "on_each_pair's_order": {"agree": 1, "disagree": 0}, "mean_difference": 0.275, "mean_absolute_difference_as_percent_of_the_mean_size": 19.1, "mean_absolute_difference_in_changes_between_members_as_percent_of_their_mean_size": 112.5}, "CCSD(T) on a cluster against r²SCAN+rVV10": {"on_each_member's_sign": {"agree": 2, "disagree": 0}, "on_each_pair's_order": {"agree": 1, "disagree": 0}, "mean_difference": 0.365, "mean_absolute_difference_as_percent_of_the_mean_size": 25.3, "mean_absolute_difference_in_changes_between_members_as_percent_of_their_mean_size": 212.5}, "RPBE against r²SCAN+rVV10": {"on_each_member's_sign": {"agree": 2, "disagree": 0}, "on_each_pair's_order": {"agree": 1, "disagree": 0}, "mean_difference": 0.865, "mean_absolute_difference_as_percent_of_the_mean_size": 60.1, "mean_absolute_difference_in_changes_between_members_as_percent_of_their_mean_size": 212.5}}}, {"quantity": "the reaction energy, in eV", "methods_and_checks": ["Plane-wave PAW DFT on slabs in the DFT code, with no zero-point terms. A learned potential proposed the structures, r²SCAN+rVV10 converged them, and any other method is a single point on those. Where 17 saddles from the same search were set against experiments, mostly for small molecules on silicon and metals, r²SCAN+rVV10's energy from the gas was off by 0.38 eV on average (70% of their mean size), and too low in 16. Against seven measured activation energies of eliminations from silanes, halodisilanes and germanes in the gas, r²SCAN+rVV10 with zero-point terms was off by 0.18 eV on average (8%), and missed our mark on the changes between like reactions (0.28 eV off, or about 100% of their mean size). On those molecules ωB97M-V (7%) and CCSD(T) (5%) met our marks. The highest step of one atom's removal didn't predict the measured activation energies of eight whole etches of Si and SiO₂, and missed our mark. Three of those, all by halogens or their atoms, had a stage for which no path to a stable product was found, and the other five were off by 0.8 eV on average (about 80%). RPBE has no dispersion term, so can put a state that dispersion binds, as it does a large adsorbed molecule, far too high. The methods' agreement is therefore also counted without it. A value “on a cluster” is a hybrid's on the slab, corrected to the named method on a cluster that is cut from it, and so isn't independent of that hybrid's."], "members": [{"member": "HCl", "note": "Its own record lists a doubt. In its adsorbed complex a proton is shared or has passed to a base.", "r²SCAN+rVV10": 0.2, "CCSD(T) on a cluster": 0.23, "HSE06-D3(BJ)": 0.11, "rev-vdW-DF2": 0.19, "RPBE": 0.13, "ωB97M-V": 0.19}, {"member": "HF", "note": "Its own record lists a doubt. It's to the lowest product found. The path's own is -0.24 eV in r²SCAN+rVV10.", "r²SCAN+rVV10": -0.34, "CCSD(T) on a cluster": -0.33, "HSE06-D3(BJ)": -0.32, "rev-vdW-DF2": -0.3, "RPBE": -0.43, "ωB97M-V": -0.32}], "agreement": {"margin": 0.03, "all methods but CCSD(T) on a cluster and RPBE": {"on_each_member's_sign": {"agree": 2, "disagree": 0}, "on_each_pair's_order": {"agree": 1, "disagree": 0}}, "all methods": {"on_each_member's_sign": {"agree": 2, "disagree": 0}, "on_each_pair's_order": {"agree": 1, "disagree": 0}}, "HSE06-D3(BJ) against r²SCAN+rVV10": {"on_each_member's_sign": {"agree": 2, "disagree": 0}, "on_each_pair's_order": {"agree": 1, "disagree": 0}, "mean_difference": -0.035, "mean_absolute_difference_as_percent_of_the_mean_size": 20.4, "mean_absolute_difference_in_changes_between_members_as_percent_of_their_mean_size": 20.4}, "rev-vdW-DF2 against r²SCAN+rVV10": {"on_each_member's_sign": {"agree": 2, "disagree": 0}, "on_each_pair's_order": {"agree": 1, "disagree": 0}, "mean_difference": 0.015, "mean_absolute_difference_as_percent_of_the_mean_size": 9.3, "mean_absolute_difference_in_changes_between_members_as_percent_of_their_mean_size": 9.3}, "ωB97M-V against r²SCAN+rVV10": {"on_each_member's_sign": {"agree": 2, "disagree": 0}, "on_each_pair's_order": {"agree": 1, "disagree": 0}, "mean_difference": 0.005, "mean_absolute_difference_as_percent_of_the_mean_size": 5.6, "mean_absolute_difference_in_changes_between_members_as_percent_of_their_mean_size": 5.6}, "CCSD(T) on a cluster against r²SCAN+rVV10": {"on_each_member's_sign": {"agree": 2, "disagree": 0}, "on_each_pair's_order": {"agree": 1, "disagree": 0}, "mean_difference": 0.02, "mean_absolute_difference_as_percent_of_the_mean_size": 7.4, "mean_absolute_difference_in_changes_between_members_as_percent_of_their_mean_size": 3.7}, "RPBE against r²SCAN+rVV10": {"on_each_member's_sign": {"agree": 2, "disagree": 0}, "on_each_pair's_order": {"agree": 1, "disagree": 0}, "mean_difference": -0.08, "mean_absolute_difference_as_percent_of_the_mean_size": 29.6, "mean_absolute_difference_in_changes_between_members_as_percent_of_their_mean_size": 3.7}}}]}